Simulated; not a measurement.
{"formula": "BaPd", "space_group": "Cmcm", "property": "pair of antisites", "of": {"defect": "Ba and Pd on each other's sites", "charge": 0}, "method": {"name": "r²SCAN supercell, relaxed in a fixed cell", "program": "dft", "known_error": "It wasn't checked against measurement; in our tests larger cells changed it by up to 0.52 eV, and may change it by more where the two atoms aren't neighbours or leave their sites."}, "notes": ["Two nearby atoms of unlike elements, from among Ba and Pd, were exchanged in a supercell of 48 atoms that repeats every 11.8 Å, and all atoms were relaxed in the fixed cell.", "The remaining notes are on the crystal's structure and ground state.", "A real form can lie above another if it is made at high pressure or temperature. DFT can also misrank two forms, as r²SCAN puts rutile above anatase, and hcp Co above bcc."], "caution": "The crystal's structure or ground state is in some doubt; see the notes after the results.", "values": {"energy_to_exchange_two_nearby_atoms_eV": 4.37}, "structure": {"cell": {"a": 4.426, "b": 11.829, "c": 4.679}, "sites": [["Ba", "4c", 0, 0.1376, 0.25], ["Pd", "4c", 0, 0.431, 0.25]], "relaxed_in": "r²SCAN", "starting_structure": "a calculated one from the Materials Project"}, "ground_state": {"method": "r²SCAN", "program": "dft", "energy_above_hull_meV_per_atom": 9, "magnetic_order": "none"}, "notes_on_the_results": {"notes": ["The cheapest pair that stays exchanged is Ba–Pd (5.83 Å), whose exchange takes 4.37 eV.", "The mean distance to the atoms that were nearest to each site goes from 3.34 to 3.14 Å with Pd on Ba's site (7 Pd, which end at 2.81 to 4.48 Å) and from 2.85 to 2.85 Å with Ba on Pd's site (2 Pd). Those atoms are each site's nearest before the swap, and needn't be so afterwards. The distances that shorten by 0.4 Å or more, to under 3.6 Å, are 2 Ba–Pd from 4.01 to 3.44 Å and 2 Pd–Pd from 3.30 to 2.81 Å.", "One Ba lies 7.1 Å away, about as far as the supercell reaches, yet its bond to one Pd, which is 4.4 Å from the defect, goes from 3.32 to 3.54 Å. So the distortion may be that of the defect and its copies together, and a lone one's may differ. A learned potential (PET-OMat) gave DFT its first guesses, and found no other low minimum by pushing the atoms around this pair, leaving aside any in which it goes back. Also relaxed: Ba–Pd (5.62 Å), 0.02 eV higher. Ba–Pd (3.30 Å), Ba–Pd (3.47 Å), Ba–Pd (3.32 Å), Ba–Pd (5.72 Å) and Ba–Pd (5.61 Å) don't count, since on relaxing one of the two atoms goes back to its own site, or to another site of its element, or a like atom takes the site that it left. But the exchange of Ba–Pd (3.30 Å) then leaves another defect, with an atom of Pd 2.5 Å from the nearest Pd site. That takes only about 1.4 eV, on the relaxation's k-points and with no further check, so the crystal may disorder more easily than its swap suggests.", "The remaining notes are on the crystal's structure and ground state.", "The crystal lies 9 meV per atom above another structure of this formula, one from the Materials Project in space group P6_3/mmc."]}, "run_times": {"this_property": ["The learned potential PET-OMat, relaxations of a supercell with an antisite pair, 2 runs (48 atoms): 29 s (3 defect positions) and 96 s (4 defect positions) on 16 vCPUs.", "r²SCAN relaxation in a fixed cell, 13 runs (48 atoms, 16 k-points): from 55 s (4 steps) to 7.5 min (30 steps) on 16 vCPUs (AMD EPYC), summing to 32 min.", "r²SCAN single point, 16 runs (48 atoms): from 57 s (16 k-points, spin-polarised) to 7.6 min (5×5×5 k-mesh, spin-polarised) on 16 vCPUs (AMD EPYC), summing to 35 min.", "r²SCAN single point, 2 runs (4 atoms): 9 s (192 k-points) and 28 s (1,500 k-points) on 4 vCPUs (AMD EPYC).", "Together these used 19 vCPU-hours.", "Its runs, timed or not, include those on the perfect crystal."]}}